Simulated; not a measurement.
{"material": "amorphous SiO₂/largely crystalline HfO₂ with an oxide layer of 75% W and 25% Na", "family": "dipole layers between amorphous silica and largely crystalline hafnia", "design": {"dopant": "W", "codopant": "Na", "share": 25}, "added_cations_1e14_per_cm2": {"Na": 1.81, "W": 5.44}, "method": "Learned potentials made this structure. NEP89 quenched the two films, and PET-MAD relaxed them, and then, with every mass set to 25 u, melted the middle of the stack at 5000 K, held it at 3200 K for 4.5 ps, cooled it to 1400 K in 9 ps and then to 100 K, and relaxed it. r²SCAN at 500 eV (PAW, Γ point, dipole correction) then relaxed it for up to 12 steps, towards 0.12 eV/Å. Atoms tagged 0 stayed where the potentials put them, and those tagged 2 moved as one body. The undoped stacks' and crystalline oxides' values were calculated beforehand in the DFT code, with the same PAW files. A threshold shift is the vacuum step of a blank, which is the same stack with a layer of HfO₂, less this stack's.", "check_against_measurements": "This method missed its check: for six elements, differences between mean shifts were 0.32 V off, where 0.25 was allowed and predicting no change gives 0.44. That supports a large change's direction, and not its size. The other quantities are unchecked. No measured shift was compared for Na. No measured shift was compared for W.", "limits": "There is no silicon channel, gate metal or fixed charge, and the layer was put at the interface by hand. The potentials have no explicit long-range electrostatics. PET-MAD's energies favour large dipoles more than r²SCAN's do, so it probably exaggerates differences between layers. The slab's free faces can set its gap. The melt's height is fixed by an assumed volume for each oxide, which the added thickness mostly repeats.", "note": "This is one small glass. Its step scatters from glass to glass by 0.6 to 1.2 V, depending on the layer, so only the mean of many is a prediction. A state's shares are as the DFT code divides it among the atoms, and another division would give other shares.", "zero_of_the_shifts": "The blank only adds HfO₂ to HfO₂, which should shift nothing, yet its vacuum step lies 0.26 ± 0.05 V from that of the stack with no layer, for an unknown cause. So the zero of these shifts is unsure by about that much, and those from the blank were mostly more negative than the measured ones.", "threshold_shift_of_all_cells_V": {"mean": -0.614, "standard_error": 0.08, "cells": 126, "mean_from_the_stack_with_no_layer": -0.355}, "r2SCAN": {"vacuum_step_hafnia_less_silica_eV": -1.027, "slab_gap_eV": 2.946, "highest_filled_state_shares": {"O": 0.95, "Si": 0.0, "Hf": 0.05, "W": 0.0, "Na": 0.0}, "lowest_empty_state_shares": {"O": 0.39, "Si": 0.01, "Hf": 0.02, "W": 0.58, "Na": 0.0}, "threshold_shift_V": -0.075, "largest_force_left_eV_per_angstrom": 0.118, "dopants": {"Na": {"effective_coordination_number": 2.79, "oxygen_bond_angstrom": 2.322, "share_of_its_oxygens_on_Si": 0.5, "share_of_its_oxygens_on_Hf": 0.0}, "W": {"effective_coordination_number": 4.31, "oxygen_bond_angstrom": 1.824, "share_of_its_oxygens_on_Si": 0.24, "share_of_its_oxygens_on_Hf": 0.4}}, "Si_O_Si_bridges": 45, "oxygens_on_one_Si": 7, "O_O_bonds": 0}, "structure_from_the_learned_potentials": {"cell_angstrom": [10.5, 10.5, 30.0], "elements": "O Si O Si O O Si Si O Si O Si O O O O Si O O O O Si Si O O O Si O O O O O Si O O O O Si O O O O Si O O Si Si Si O O O Si O O Si O O O O O O Si Si O O O O O Si Si Si Si O O O O O Hf O Hf O Hf O O O O Hf O O O Hf O O O Hf Hf O O O O O Hf O O O Hf O O O O O Hf Hf Hf Hf Hf Hf O O Hf O O O O Hf Hf O Hf O O Hf O Hf O O O O Hf Hf Hf O O O O O W O O O O O O W W Na O O O O O O O O W W W O O O Na O", "tags": "110001111000001110101000011001101010100010010100000011001001111111111100121211121111221212211211111221221222122112122122212212122222111122121211111111111111111111111111111", "positions_angstrom": [[10.362, 0.633, 12.157], [6.255, 2.38, 11.09], [5.775, 4.204, 5.514], [0.482, 7.724, 6.157], [7.397, 4.171, 7.524], [2.981, 3.586, 9.839], [7.073, 10.206, 11.603], [0.901, 9.85, 11.998], [6.404, 3.525, 12.212], [7.151, 4.893, 6.077], [1.87, 5.605, 8.393], [2.647, 4.184, 8.403], [4.549, 8.046, 6.415], [10.038, 4.964, 7.389], [6.79, 2.679, 9.592], [6.541, 5.395, 10.577], [6.338, 6.735, 9.759], [0.224, 9.252, 5.613], [7.707, 7.58, 9.542], [6.677, 8.81, 7.528], [4.638, 1.998, 11.076], [1.114, 0.074, 6.066], [10.056, 5.0, 5.758], [2.691, 8.866, 8.318], [0.391, 0.531, 7.434], [0.43, 5.669, 12.276], [1.385, 6.932, 12.432], [0.072, 7.45, 7.733], [1.223, 1.496, 5.284], [10.095, 5.598, 9.861], [1.779, 1.926, 11.185], [8.544, 4.627, 5.253], [2.666, 9.77, 9.664], [0.797, 4.043, 5.277], [4.065, 5.901, 11.893], [3.434, 2.932, 5.569], [6.851, 10.029, 9.969], [5.918, 7.465, 7.046], [4.088, 4.281, 7.668], [10.306, 6.548, 5.275], [5.227, 5.704, 17.809], [8.363, 1.619, 7.619], [0.286, 5.98, 8.413], [10.055, 3.293, 11.41], [2.669, 10.062, 6.119], [6.855, 5.063, 12.136], [9.507, 0.617, 8.241], [7.537, 9.067, 8.874], [5.611, 6.534, 8.339], [2.092, 7.518, 6.105], [8.942, 9.605, 8.346], [4.738, 3.371, 6.471], [7.326, 1.312, 11.69], [9.956, 1.353, 9.644], [7.131, 2.637, 8.008], [1.788, 3.089, 7.531], [8.477, 5.233, 12.15], [5.706, 2.26, 7.242], [6.842, 6.506, 6.109], [6.112, 5.813, 13.382], [3.627, 9.212, 10.851], [0.156, 1.825, 11.01], [3.885, 7.527, 11.315], [5.317, 7.635, 10.593], [2.268, 7.215, 11.095], [1.195, 9.774, 10.395], [7.972, 9.208, 12.356], [3.115, 0.805, 9.326], [3.179, 2.073, 10.358], [9.857, 4.934, 11.342], [1.808, 2.898, 5.893], [3.081, 8.616, 6.753], [1.516, 4.651, 16.97], [2.037, 9.011, 24.743], [9.042, 0.202, 21.029], [5.537, 9.009, 24.739], [5.509, 7.99, 20.798], [0.335, 6.837, 20.603], [9.115, 7.991, 20.768], [3.788, 2.611, 24.305], [1.958, 2.761, 20.597], [3.822, 1.764, 20.583], [3.902, 3.405, 19.159], [5.43, 5.466, 20.955], [3.79, 4.081, 22.914], [7.289, 4.08, 22.923], [7.294, 1.577, 20.566], [2.046, 6.568, 24.687], [3.068, 6.011, 18.819], [0.287, 4.084, 22.926], [7.287, 2.607, 24.309], [0.464, 8.271, 18.999], [7.306, 8.276, 19.073], [9.037, 6.567, 24.694], [3.694, 6.854, 20.636], [0.238, 1.67, 20.708], [7.305, 3.012, 19.007], [9.52, 9.315, 17.246], [2.073, 5.424, 21.034], [2.041, 3.759, 24.735], [7.291, 1.354, 22.723], [5.733, 4.246, 19.338], [3.796, 6.609, 22.729], [0.28, 1.358, 22.728], [2.043, 8.038, 20.965], [5.54, 5.198, 23.211], [0.285, 9.329, 22.929], [7.29, 6.607, 22.732], [7.418, 5.532, 19.204], [3.786, 9.329, 22.922], [9.035, 3.758, 24.743], [8.973, 9.424, 19.293], [2.018, 4.256, 19.09], [3.789, 7.86, 24.316], [2.103, 9.513, 19.501], [0.287, 7.862, 24.322], [9.037, 5.199, 23.219], [1.984, 0.256, 21.093], [5.538, 1.315, 24.675], [7.287, 7.859, 24.319], [3.786, 1.354, 22.723], [0.254, 0.375, 19.142], [7.289, 9.326, 22.924], [5.539, 6.565, 24.688], [8.986, 4.252, 19.377], [0.286, 2.611, 24.313], [3.848, 4.159, 14.048], [5.538, 10.443, 23.206], [0.289, 6.61, 22.737], [9.035, 9.01, 24.747], [2.036, 10.446, 23.212], [5.535, 3.757, 24.736], [7.324, 6.92, 20.622], [5.222, 8.422, 17.273], [3.728, 8.292, 19.082], [9.07, 5.48, 21.108], [2.035, 1.319, 24.68], [9.036, 10.446, 23.212], [5.576, 9.446, 19.362], [2.04, 5.2, 23.213], [5.604, 2.734, 20.843], [9.033, 1.316, 24.686], [5.555, 10.303, 12.36], [5.61, 0.197, 21.051], [2.304, 6.553, 13.716], [4.11, 7.047, 17.312], [0.504, 8.355, 12.553], [4.255, 10.196, 14.791], [2.35, 2.292, 17.433], [9.06, 2.783, 20.829], [1.649, 10.154, 17.358], [0.592, 9.219, 15.066], [10.435, 5.067, 16.269], [4.021, 9.846, 13.154], [9.063, 8.3, 13.939], [9.085, 4.425, 17.216], [4.266, 6.551, 15.503], [10.239, 6.895, 16.139], [0.224, 5.414, 19.167], [2.278, 7.683, 16.874], [10.454, 1.661, 16.06], [2.241, 10.314, 12.862], [0.157, 2.806, 18.741], [4.144, 5.794, 13.75], [0.861, 1.436, 17.518], [0.613, 8.592, 16.661], [10.276, 4.352, 14.703], [3.825, 0.308, 19.205], [7.291, 0.232, 19.053], [9.725, 2.233, 13.975], [4.183, 8.048, 12.98]]}, "structure_after_r2SCAN": {"cell_angstrom": [10.5, 10.5, 30.0], "elements": "O Si O Si O O Si Si O Si O Si O O O O Si O O O O Si Si O O O Si O O O O O Si O O O O Si O O O O Si O O Si Si Si O O O Si O O Si O O O O O O Si Si O O O O O Si Si Si Si O O O O O Hf O Hf O Hf O O O O Hf O O O Hf O O O Hf Hf O O O O O Hf O O O Hf O O O O O Hf Hf Hf Hf Hf Hf O O Hf O O O O Hf Hf O Hf O O Hf O Hf O O O O Hf Hf Hf O O O O O W O O O O O O W W Na O O O O O O O O W W W O O O Na O", "tags": "110001111000001110101000011001101010100010010100000011001001111111111100121211121111221212211211111221221222122112122122212212122222111122121211111111111111111111111111111", "positions_angstrom": [[10.385, 0.598, 12.148], [6.266, 2.348, 11.081], [5.775, 4.204, 5.514], [0.482, 7.724, 6.157], [7.397, 4.171, 7.524], [2.984, 3.576, 9.836], [7.088, 10.172, 11.604], [0.909, 9.807, 11.981], [6.441, 3.505, 12.181], [7.151, 4.893, 6.077], [1.87, 5.605, 8.393], [2.647, 4.184, 8.403], [4.549, 8.046, 6.415], [10.038, 4.964, 7.389], [6.805, 2.659, 9.588], [6.59, 5.369, 10.53], [6.369, 6.726, 9.748], [0.224, 9.252, 5.613], [7.734, 7.571, 9.512], [6.677, 8.81, 7.528], [4.648, 1.98, 11.077], [1.114, 0.074, 6.066], [10.056, 5.0, 5.758], [2.691, 8.866, 8.318], [0.391, 0.531, 7.434], [0.464, 5.636, 12.236], [1.422, 6.896, 12.38], [0.072, 7.45, 7.733], [1.223, 1.496, 5.284], [10.092, 5.589, 9.846], [1.792, 1.902, 11.181], [8.544, 4.627, 5.253], [2.692, 9.766, 9.661], [0.797, 4.043, 5.277], [4.103, 5.874, 11.794], [3.434, 2.932, 5.569], [6.84, 10.014, 9.97], [5.918, 7.465, 7.046], [4.088, 4.281, 7.668], [10.306, 6.548, 5.275], [5.325, 5.526, 17.733], [8.363, 1.619, 7.619], [0.286, 5.98, 8.413], [10.063, 3.272, 11.363], [2.669, 10.062, 6.119], [6.888, 5.04, 12.094], [9.507, 0.617, 8.241], [7.537, 9.067, 8.874], [5.611, 6.534, 8.339], [2.092, 7.518, 6.105], [8.942, 9.605, 8.346], [4.738, 3.371, 6.471], [7.33, 1.28, 11.69], [9.962, 1.321, 9.649], [7.131, 2.637, 8.008], [1.788, 3.089, 7.531], [8.505, 5.227, 12.134], [5.706, 2.26, 7.242], [6.842, 6.506, 6.109], [6.134, 5.789, 13.324], [3.675, 9.204, 10.826], [0.171, 1.797, 11.01], [3.93, 7.521, 11.292], [5.39, 7.639, 10.617], [2.312, 7.204, 11.055], [1.221, 9.757, 10.381], [8.052, 9.193, 12.304], [3.134, 0.802, 9.316], [3.188, 2.063, 10.355], [9.877, 4.908, 11.323], [1.808, 2.898, 5.893], [3.081, 8.616, 6.753], [1.615, 4.366, 16.871], [2.126, 8.77, 24.623], [9.132, -0.037, 20.911], [5.626, 8.768, 24.619], [5.592, 7.751, 20.674], [0.419, 6.583, 20.485], [9.206, 7.746, 20.654], [3.877, 2.371, 24.185], [2.055, 2.515, 20.486], [3.914, 1.512, 20.464], [3.987, 3.138, 19.018], [5.519, 5.223, 20.835], [3.879, 3.84, 22.794], [7.378, 3.839, 22.803], [7.383, 1.335, 20.45], [2.135, 6.328, 24.567], [3.152, 5.762, 18.712], [0.376, 3.843, 22.806], [7.376, 2.366, 24.189], [0.553, 7.998, 18.878], [7.398, 8.024, 18.963], [9.126, 6.326, 24.574], [3.782, 6.606, 20.525], [0.337, 1.415, 20.587], [7.38, 2.758, 18.893], [9.585, 9.054, 17.146], [2.16, 5.176, 20.915], [2.13, 3.519, 24.615], [7.38, 1.114, 22.603], [5.812, 3.994, 19.228], [3.884, 6.369, 22.608], [0.369, 1.117, 22.608], [2.132, 7.794, 20.85], [5.629, 4.958, 23.091], [0.374, 9.089, 22.809], [7.379, 6.367, 22.612], [7.509, 5.274, 19.092], [3.875, 9.089, 22.802], [9.124, 3.518, 24.623], [9.058, 9.176, 19.193], [2.111, 4.012, 18.99], [3.878, 7.62, 24.195], [2.186, 9.256, 19.39], [0.376, 7.622, 24.202], [9.126, 4.959, 23.098], [2.07, 0.011, 20.972], [5.628, 1.075, 24.555], [7.376, 7.619, 24.199], [3.875, 1.114, 22.603], [0.347, 0.113, 19.026], [7.378, 9.086, 22.804], [5.628, 6.325, 24.568], [9.072, 3.997, 19.253], [0.375, 2.371, 24.193], [3.88, 4.026, 13.834], [5.627, 10.202, 23.086], [0.378, 6.37, 22.617], [9.124, 8.77, 24.627], [2.125, 10.206, 23.092], [5.624, 3.517, 24.615], [7.411, 6.671, 20.502], [5.301, 8.215, 17.16], [3.817, 8.035, 18.966], [9.158, 5.239, 20.982], [2.124, 1.079, 24.559], [9.125, 10.206, 23.092], [5.67, 9.2, 19.239], [2.129, 4.959, 23.093], [5.691, 2.502, 20.731], [9.122, 1.076, 24.566], [5.595, 10.249, 12.394], [5.692, -0.032, 20.922], [2.348, 6.468, 13.647], [4.185, 6.837, 17.227], [0.517, 8.298, 12.492], [4.258, 10.101, 14.813], [2.47, 1.953, 17.207], [9.159, 2.536, 20.697], [1.722, 9.862, 17.246], [0.645, 8.948, 14.979], [10.534, 4.785, 16.17], [4.039, 9.804, 13.166], [9.03, 8.049, 13.846], [9.178, 4.126, 17.102], [4.324, 6.328, 15.417], [10.324, 6.616, 16.067], [0.308, 5.153, 19.051], [2.354, 7.416, 16.777], [10.516, 1.388, 15.944], [2.256, 10.239, 12.846], [0.297, 2.539, 18.612], [4.163, 5.679, 13.646], [0.961, 1.161, 17.379], [0.67, 8.318, 16.57], [10.381, 4.102, 14.589], [3.9, 0.052, 19.091], [7.384, -0.016, 18.942], [9.58, 2.019, 13.98], [4.193, 8.011, 12.967]]}, "run_times": ["melt and quench of 2 cells with the learned potential PET-MAD, 64 runs (171 atoms): 2,325 to 6,696 s each on 4 vCPUs (AMD EPYC, Intel Xeon).", "r²SCAN relaxation, 127 runs (171 atoms): 141 to 1,203 s each on 16 vCPUs (AMD EPYC, Intel Xeon).", "HSE06 single point, 4 runs (171 atoms): 728 to 1,085 s each on 16 vCPUs (AMD EPYC, Intel Xeon)."]}